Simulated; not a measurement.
{"formula": "Sr3Ag2O4Br2", "space_group": "I4/mmm", "property": "relaxed structure and formation energy", "method": {"name": "r²SCAN+rVV10", "program": "dft", "known_error": "On layered crystals in our tests, it missed measured formation enthalpies by 0.08 eV per atom and volumes by 1.9% on average. Its competing phases and elements may have used any of our builds. Put on one zero, their energies agreed within 0.13 meV per atom in nine of ten, but about one magnetic run in fifty ended in another state."}, "notes": ["The hull is built from a list of measured and predicted phases of these elements, in the same method. Most of those were relaxed by a learned potential and then loosely by DFT, which in a few left the potential's cell as it was.", "In our tests the cohesive energies of 22 transition metals missed by 0.4 eV per atom on average, and a compound carries its elements' errors in proportion.", "The states at the Fermi level are averaged over about 0.1 eV.", "A label such as Sr1 counts that element's sites, in the structure's order.", "Our list of phases has no other structure of this formula, so none was compared."], "caution": "Some of these results are doubtful; see the notes after them.", "structure": {"cell": {"a": 4.194, "c": 22.799}, "sites": [["Ag", "4e", 0, 0, 0.4323], ["Sr", "2a", 0, 0, 0], ["Sr", "4e", 0, 0, 0.1459], ["O", "8g", 0, 0.5, 0.0739], ["Br", "4e", 0, 0, 0.2973]], "relaxed_in": "r²SCAN+rVV10", "before_relaxation": {"source": "a calculated one, made by putting other elements into a structure from the Materials Project or the Crystallography Open Database and relaxing it with the learned potential PET-OMat", "space_group": "I4/mmm", "cell": {"a": 4.227, "c": 25.164}, "sites": [["Ag", "4e", 0, 0, 0.435], ["Sr", "2a", 0, 0, 0], ["Sr", "4e", 0, 0, 0.1353], ["O", "8g", 0, 0.5, 0.0693], ["Br", "4e", 0, 0, 0.309]]}}, "values": {"formation_energy_eV_per_atom": -1.941, "energy_above_hull_meV_per_atom": 0, "cohesive_energy_eV_per_atom": 4.35, "band_gap_eV": 0.0, "states_at_fermi_level_per_eV_per_atom": 0.12, "unenhanced_sommerfeld_coefficient_mJ_per_K2_per_mol_of_atoms": 0.29, "density_g_per_cm3": 5.82, "volume_Å3_per_atom": 18.22, "magnetic_order": "none", "dimensions_of_bonding": 3, "is_polar": false, "nearest_neighbours_Å": {"Ag–O": 2.1, "Sr–O": 2.66, "Ag–Br": 3.08}, "neighbours": {"Ag": "4 O at 2.10 Å, 1 Br at 3.08 Å and 1 Ag at 3.09 Å", "Sr1": "8 O at 2.69 Å [SrO₈ cube]", "Sr2": "4 O at 2.66 Å, 5 Br (4 at 3.24 and 1 at 3.45 Å), 1 Sr at 3.33 Å and 4 Ag at 3.46 Å", "O": "2 Ag at 2.10 Å (172° apart) and 4 Sr (2 at 2.66 and 2 at 2.69 Å)", "Br": "1 Ag at 3.08 Å and 5 Sr (4 at 3.24 and 1 at 3.45 Å)"}, "shortest_distances_of_other_pairs_Å": {"Ag–Sr": 3.34}, "lowest_mixture_of_other_formulas": [{"formula": "Sr2AgO2Br2", "space_group": "I4/mmm", "share_of_atoms": 0.636, "formation_energy_eV_per_atom": -2.052, "structure_is_from": "Alexandria"}, {"formula": "SrAgO2", "space_group": "P4/mmm", "share_of_atoms": 0.364, "formation_energy_eV_per_atom": -1.717, "structure_is_from": "the Materials Project"}], "energy_above_that_mixture_meV_per_atom": -11}, "notes_on_the_results": {"notes": ["DFT reaches this structure both by itself and after a learned potential has taken the relaxation's first steps. No distortion of lower symmetry was looked for, except any that an order of spins or orbitals brings, so the crystal may be unstable against one.", "Through its 4 O and 1 Br, Ag shares faces with 4 Sr, edges with 4 Sr, and corners with 4 Ag (Ag–O–Ag 172°) and 1 Sr. Through its 8 O, Sr1 shares faces with 2 Sr, edges with 8 Ag and 4 Sr, and corners with 8 Sr. Through its 4 O and 5 Br, Sr2 shares faces with 4 Ag and 5 Sr, edges with 4 Sr, and corners with 1 Ag and 8 Sr.", "The crystal's strongest bonds, judged by their lengths, formed layers before its relaxation, and now form a three-dimensional network. A bond that joins them, Sr–Br, has shortened from 4.37 to 3.45 Å.", "The formation energy is relative to fcc Ag, fcc Sr (ferromagnetic in r²SCAN+rVV10, unlike the real metal; the moments lower that metal by about 8 meV per Sr atom), O₂ molecules and solid Br₂.", "No lower state came from starting with parallel or opposed spins.", "By the formula's charges, there are holes on its Ag or its anions, which r²SCAN+rVV10 may spread too far. So the real crystal may have moments or a gap, as most other salts with such holes do in our calculations."]}, "run_times": {"relaxation_and_ground_state": ["r²SCAN+rVV10 single point, 8 runs (11 atoms): from 9 s (100 k-points, light settings) to 21 s (100 k-points, spin-polarised, light settings) on 4 vCPUs (Intel Xeon), summing to 2.0 min.", "r²SCAN+rVV10 single point, 5 runs: from 9 s (11 atoms, 576 k-points) to 16 s (22 atoms, 64 k-points, spin-polarised, light settings) on 16 vCPUs (Intel Xeon), summing to 65 s.", "r²SCAN+rVV10 relaxation, 2 runs (11 atoms, 6 steps): 10 s (100 k-points) and 12 s (243 k-points) on 16 vCPUs (Intel Xeon).", "r²SCAN+rVV10 relaxation (11 atoms, 100 k-points, 2 steps): 12 s on 4 vCPUs (Intel Xeon).", "r²SCAN+rVV10 single point with band energies (11 atoms, 256 k-points, bands at 106 k-points): 11 s on 16 vCPUs (Intel Xeon).", "Together these used 35 vCPU-minutes."]}}